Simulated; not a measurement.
{"material": "amorphous Ca₀.₆Ta₀.₄O₁.₆ on GaN", "family": "amorphous insulators on GaN and silicon carbide", "design": {"channel": "GaN", "host": "Ca", "guest": "Ta", "share": 0.4, "nitrogen": 0}, "what": "one periodic stack of amorphous Ca₀.₆Ta₀.₄O₁.₆ and GaN(0001), with two interfaces", "formula": "Ca24Ga120Ta16H18N120O73", "method": "Quenched from the melt with the learned potential PET-MAD, and partly relaxed in r²SCAN with the channel's inner planes held. The barriers use this stack's line-up, HSE06 edges for the channel, and dielectric-dependent PBE0 edges for the vibrating glass. The channel is two mirrored halves, whose backs are capped with hydrogen and face each other across a gap.", "check_against_measurements": {"summary": "Barriers for holes were compared with 18 photoemission values from three groups, mostly of simple oxides on GaN. A change of insulator within one group's values was 0.63 eV off, against 1.03 eV for predicting no change, but among the metal oxides alone it was hardly better than predicting no change. Barriers for electrons failed the same check (1.6 eV off, no better than no change), and oxynitrides, the interface's own dipole and the other properties are unchecked.", "properties": {"barrier for holes": {"bar": "missed, with an error in a change of 0.63 eV, where 0.5 was allowed and predicting no change gives 1.03", "least_change_taken_as_resolved": "0.65 eV"}}, "failed": {"barrier for electrons": "an error in a change of 1.63 eV, against a bar of 0.50 and 1.60 for predicting no change"}}, "known_limit": "Against 12 measured cases on GaN and SiC, ten of this method's conduction edges were within about 0.8 eV, as often high as low. MgO's was about 3 eV too low, and that of an oxide of Al and Ti 1.5 eV too high. So a change in the barrier for electrons between insulators was no better than predicting none.", "caveats": ["By our own rule, a cell is partly crystallised if its cations' strongest Bragg peak is over half a perfect crystal's. Glassy ones have 0.15 to 0.4 of it, and some lie between.", "The hybrid's gaps of these glasses can miss those of real films by about 2 eV either way. Silica's is 9.9 eV against a measured 8.9 (Afanas'ev and Stesmans, 2000), and MgO's barriers on GaN are 2.3 eV for holes and 0.1 for electrons, against a measured 1.2 and 2.8 (Supardan and colleagues, 2019)."], "quench_ps": 13.8, "partly_crystallised": false, "strongest_bragg_peak_of_the_cations": 0.325, "barriers_ev": {"electrons": 1.846, "holes": 1.438}, "r2scan_gap_at_one_k_point_ev": 2.272, "largest_force_left_ev_angstrom": 0.123, "structure_from_learned_potential": {"lattice_angstrom": [[9.567, 5.524, 0.0], [-9.567, 5.524, 0.0], [0.0, 0.0, 48.371]], "sites_fractional": [["Ga", 1.0, 0.5022, 0.582], ["Ga", 0.161, 0.8312, 0.5797], ["Ga", 0.9995, 0.0015, 0.5802], ["Ga", 0.1667, 0.3365, 0.5812], ["Ga", 0.3349, 0.6693, 0.5809], ["Ga", 0.325, 0.1671, 0.5808], ["Ga", 0.4962, 0.4915, 0.5824], ["Ga", 0.6615, 0.8285, 0.5804], ["Ga", 0.4975, 0.0017, 0.5774], ["Ga", 0.6718, 0.3358, 0.5771], ["Ga", 0.8326, 0.667, 0.5811], ["Ga", 0.8314, 0.1672, 0.5804], ["N", 0.1653, 0.6646, 0.5674], ["N", 0.3282, 0.0003, 0.5672], ["N", 0.1617, 0.1686, 0.5665], ["N", 0.3351, 0.5022, 0.5676], ["N", 0.4998, 0.8351, 0.5661], ["N", 0.4989, 0.3286, 0.5666], ["N", 0.6629, 0.6619, 0.568], ["N", 0.8295, 0.9985, 0.5681], ["N", 0.667, 0.1653, 0.5655], ["N", 0.8383, 0.5058, 0.5666], ["N", 0.9953, 0.8341, 0.5662], ["N", 0.9987, 0.3353, 0.5679], ["Ga", 0.1665, 0.6659, 0.5269], ["Ga", 0.3321, 0.0003, 0.5265], ["Ga", 0.166, 0.167, 0.5265], ["Ga", 0.334, 0.5005, 0.5272], ["Ga", 0.4999, 0.8329, 0.5261], ["Ga", 0.4993, 0.3329, 0.5265], ["Ga", 0.6659, 0.6654, 0.5272], ["Ga", 0.8328, 0.9997, 0.527], ["Ga", 0.6672, 0.1663, 0.5256], ["Ga", 0.8353, 0.5019, 0.5263], ["Ga", 0.999, 0.8333, 0.5264], ["Ga", 0.0004, 0.3342, 0.5271], ["N", 0.0, 0.5, 0.5131], ["N", 0.1667, 0.8333, 0.5131], ["N", 0.0, 0.0, 0.5131], ["N", 0.1667, 0.3333, 0.5131], ["N", 0.3333, 0.6667, 0.5131], ["N", 0.3333, 0.1667, 0.5131], ["N", 0.5, 0.5, 0.5131], ["N", 0.6667, 0.8333, 0.5131], ["N", 0.5, 0.0, 0.5131], ["N", 0.6667, 0.3333, 0.5131], ["N", 0.8333, 0.6667, 0.5131], ["N", 0.8333, 0.1667, 0.5131], ["Ga", 0.0, 0.5, 0.4727], ["Ga", 0.1667, 0.8333, 0.4727], ["Ga", 0.0, 0.0, 0.4727], ["Ga", 0.1667, 0.3333, 0.4727], ["Ga", 0.3333, 0.6667, 0.4727], ["Ga", 0.3333, 0.1667, 0.4727], ["Ga", 0.5, 0.5, 0.4727], ["Ga", 0.6667, 0.8333, 0.4727], ["Ga", 0.5, 0.0, 0.4727], ["Ga", 0.6667, 0.3333, 0.4727], ["Ga", 0.8333, 0.6667, 0.4727], ["Ga", 0.8333, 0.1667, 0.4727], ["N", 0.1667, 0.6667, 0.4594], ["N", 0.3333, 1.0, 0.4594], ["N", 0.1667, 0.1667, 0.4594], ["N", 0.3333, 0.5, 0.4594], ["N", 0.5, 0.8333, 0.4594], ["N", 0.5, 0.3333, 0.4594], ["N", 0.6667, 0.6667, 0.4594], ["N", 0.8333, 1.0, 0.4594], ["N", 0.6667, 0.1667, 0.4594], ["N", 0.8333, 0.5, 0.4594], ["N", 0.0, 0.8333, 0.4594], ["N", 1.0, 0.3333, 0.4594], ["Ga", 0.1667, 0.6667, 0.419], ["Ga", 0.3333, 1.0, 0.419], ["Ga", 0.1667, 0.1667, 0.419], ["Ga", 0.3333, 0.5, 0.419], ["Ga", 0.5, 0.8333, 0.419], ["Ga", 0.5, 0.3333, 0.419], ["Ga", 0.6667, 0.6667, 0.419], ["Ga", 0.8333, 1.0, 0.419], ["Ga", 0.6667, 0.1667, 0.419], ["Ga", 0.8333, 0.5, 0.419], ["Ga", 0.0, 0.8333, 0.419], ["Ga", 1.0, 0.3333, 0.419], ["N", 0.0, 0.5, 0.4057], ["N", 0.1667, 0.8333, 0.4057], ["N", 0.0, 0.0, 0.4057], ["N", 0.1667, 0.3333, 0.4057], ["N", 0.3333, 0.6667, 0.4057], ["N", 0.3333, 0.1667, 0.4057], ["N", 0.5, 0.5, 0.4057], ["N", 0.6667, 0.8333, 0.4057], ["N", 0.5, 0.0, 0.4057], ["N", 0.6667, 0.3333, 0.4057], ["N", 0.8333, 0.6667, 0.4057], ["N", 0.8333, 0.1667, 0.4057], ["Ga", 0.0, 0.5, 0.3653], ["Ga", 0.1667, 0.8333, 0.3653], ["Ga", 0.0, 0.0, 0.3653], ["Ga", 0.1667, 0.3333, 0.3653], ["Ga", 0.3333, 0.6667, 0.3653], ["Ga", 0.3333, 0.1667, 0.3653], ["Ga", 0.5, 0.5, 0.3653], ["Ga", 0.6667, 0.8333, 0.3653], ["Ga", 0.5, 0.0, 0.3653], ["Ga", 0.6667, 0.3333, 0.3653], ["Ga", 0.8333, 0.6667, 0.3653], ["Ga", 0.8333, 0.1667, 0.3653], ["N", 0.1667, 0.6667, 0.352], ["N", 0.3333, 1.0, 0.352], ["N", 0.1667, 0.1667, 0.352], ["N", 0.3333, 0.5, 0.352], ["N", 0.5, 0.8333, 0.352], ["N", 0.5, 0.3333, 0.352], ["N", 0.6667, 0.6667, 0.352], ["N", 0.8333, 1.0, 0.352], ["N", 0.6667, 0.1667, 0.352], ["N", 0.8333, 0.5, 0.352], ["N", 0.0, 0.8333, 0.352], ["N", 1.0, 0.3333, 0.352], ["H", 0.3333, 1.0, 0.331], ["H", 0.1667, 0.1667, 0.331], ["H", 0.3333, 0.5, 0.331], ["H", 0.5, 0.8333, 0.331], ["H", 0.6667, 0.6667, 0.331], ["H", 0.6667, 0.1667, 0.331], ["H", 0.8333, 0.5, 0.331], ["H", 0.0, 0.8333, 0.331], ["H", 1.0, 0.3333, 0.331], ["Ga", 0.0002, 0.5034, 0.0014], ["Ga", 0.1718, 0.833, 0.9977], ["Ga", 0.0048, 0.0032, 0.0031], ["Ga", 0.1657, 0.3333, 0.001], ["Ga", 0.3347, 0.67, 0.9978], ["Ga", 0.3339, 0.1678, 0.9997], ["Ga", 0.4996, 0.4986, 0.9991], ["Ga", 0.67, 0.8368, 0.0002], ["Ga", 0.4993, 0.0006, 0.9994], ["Ga", 0.6676, 0.3302, 0.0006], ["Ga", 0.8349, 0.6639, 0.9996], ["Ga", 0.8336, 0.1653, 0.0], ["N", 0.1692, 0.6682, 0.0133], ["N", 0.3334, 0.002, 0.013], ["N", 0.1701, 0.1706, 0.0146], ["N", 0.3347, 0.5026, 0.0123], ["N", 0.5019, 0.8339, 0.0126], ["N", 0.5023, 0.3341, 0.0127], ["N", 0.6668, 0.6662, 0.012], ["N", 0.8355, 0.0004, 0.0144], ["N", 0.6671, 0.1648, 0.0133], ["N", 0.831, 0.4978, 0.0143], ["N", 0.0026, 0.8319, 0.0121], ["N", 0.9994, 0.3338, 0.013], ["Ga", 0.1678, 0.6676, 0.0534], ["Ga", 0.3332, 0.0001, 0.0532], ["Ga", 0.1679, 0.1677, 0.0544], ["Ga", 0.3339, 0.5013, 0.0531], ["Ga", 0.4999, 0.8332, 0.0531], ["Ga", 0.5003, 0.3335, 0.0534], ["Ga", 0.6667, 0.6665, 0.0531], ["Ga", 0.8332, 0.0, 0.0542], ["Ga", 0.6665, 0.166, 0.0536], ["Ga", 0.8328, 0.4996, 0.054], ["Ga", 0.0009, 0.8323, 0.0532], ["Ga", 0.9998, 0.3332, 0.0536], ["N", 0.0, 0.5, 0.0669], ["N", 0.1667, 0.8333, 0.0669], ["N", 0.0, 0.0, 0.0669], ["N", 0.1667, 0.3333, 0.0669], ["N", 0.3333, 0.6667, 0.0669], ["N", 0.3333, 0.1667, 0.0669], ["N", 0.5, 0.5, 0.0669], ["N", 0.6667, 0.8333, 0.0669], ["N", 0.5, 0.0, 0.0669], ["N", 0.6667, 0.3333, 0.0669], ["N", 0.8333, 0.6667, 0.0669], ["N", 0.8333, 0.1667, 0.0669], ["Ga", 0.0, 0.5, 0.1074], ["Ga", 0.1667, 0.8333, 0.1074], ["Ga", 0.0, 0.0, 0.1074], ["Ga", 0.1667, 0.3333, 0.1074], ["Ga", 0.3333, 0.6667, 0.1074], ["Ga", 0.3333, 0.1667, 0.1074], ["Ga", 0.5, 0.5, 0.1074], ["Ga", 0.6667, 0.8333, 0.1074], ["Ga", 0.5, 0.0, 0.1074], ["Ga", 0.6667, 0.3333, 0.1074], ["Ga", 0.8333, 0.6667, 0.1074], ["Ga", 0.8333, 0.1667, 0.1074], ["N", 0.1667, 0.6667, 0.1206], ["N", 0.3333, 1.0, 0.1206], ["N", 0.1667, 0.1667, 0.1206], ["N", 0.3333, 0.5, 0.1206], ["N", 0.5, 0.8333, 0.1206], ["N", 0.5, 0.3333, 0.1206], ["N", 0.6667, 0.6667, 0.1206], ["N", 0.8333, 1.0, 0.1206], ["N", 0.6667, 0.1667, 0.1206], ["N", 0.8333, 0.5, 0.1206], ["N", 0.0, 0.8333, 0.1206], ["N", 1.0, 0.3333, 0.1206], ["Ga", 0.1667, 0.6667, 0.1611], ["Ga", 0.3333, 1.0, 0.1611], ["Ga", 0.1667, 0.1667, 0.1611], ["Ga", 0.3333, 0.5, 0.1611], ["Ga", 0.5, 0.8333, 0.1611], ["Ga", 0.5, 0.3333, 0.1611], ["Ga", 0.6667, 0.6667, 0.1611], ["Ga", 0.8333, 1.0, 0.1611], ["Ga", 0.6667, 0.1667, 0.1611], ["Ga", 0.8333, 0.5, 0.1611], ["Ga", 0.0, 0.8333, 0.1611], ["Ga", 1.0, 0.3333, 0.1611], ["N", 0.0, 0.5, 0.1743], ["N", 0.1667, 0.8333, 0.1743], ["N", 0.0, 0.0, 0.1743], ["N", 0.1667, 0.3333, 0.1743], ["N", 0.3333, 0.6667, 0.1743], ["N", 0.3333, 0.1667, 0.1743], ["N", 0.5, 0.5, 0.1743], ["N", 0.6667, 0.8333, 0.1743], ["N", 0.5, 0.0, 0.1743], ["N", 0.6667, 0.3333, 0.1743], ["N", 0.8333, 0.6667, 0.1743], ["N", 0.8333, 0.1667, 0.1743], ["Ga", 0.0, 0.5, 0.2148], ["Ga", 0.1667, 0.8333, 0.2148], ["Ga", 0.0, 0.0, 0.2148], ["Ga", 0.1667, 0.3333, 0.2148], ["Ga", 0.3333, 0.6667, 0.2148], ["Ga", 0.3333, 0.1667, 0.2148], ["Ga", 0.5, 0.5, 0.2148], ["Ga", 0.6667, 0.8333, 0.2148], ["Ga", 0.5, 0.0, 0.2148], ["Ga", 0.6667, 0.3333, 0.2148], ["Ga", 0.8333, 0.6667, 0.2148], ["Ga", 0.8333, 0.1667, 0.2148], ["N", 0.1667, 0.6667, 0.228], ["N", 0.3333, 1.0, 0.228], ["N", 0.1667, 0.1667, 0.228], ["N", 0.3333, 0.5, 0.228], ["N", 0.5, 0.8333, 0.228], ["N", 0.5, 0.3333, 0.228], ["N", 0.6667, 0.6667, 0.228], ["N", 0.8333, 1.0, 0.228], ["N", 0.6667, 0.1667, 0.228], ["N", 0.8333, 0.5, 0.228], ["N", 0.0, 0.8333, 0.228], ["N", 1.0, 0.3333, 0.228], ["H", 0.3333, 1.0, 0.2491], ["H", 0.1667, 0.1667, 0.2491], ["H", 0.3333, 0.5, 0.2491], ["H", 0.5, 0.8333, 0.2491], ["H", 0.6667, 0.6667, 0.2491], ["H", 0.6667, 0.1667, 0.2491], ["H", 0.8333, 0.5, 0.2491], ["H", 0.0, 0.8333, 0.2491], ["H", 1.0, 0.3333, 0.2491], ["O", 0.424, 0.2646, 0.6701], ["O", 0.0684, 0.9062, 0.8074], ["Ca", 0.008, 0.8789, 0.7631], ["Ca", 0.9064, 0.0774, 0.6542], ["O", 0.8803, 0.5888, 0.8701], ["Ca", 0.5373, 0.9487, 0.7012], ["O", 0.4835, 0.4835, 0.9597], ["O", 0.6469, 0.387, 0.7841], ["O", 0.5357, 0.4364, 0.7142], ["O", 0.636, 0.6728, 0.8904], ["O", 0.9726, 0.0871, 0.8451], ["Ta", 0.6989, 0.5595, 0.8722], ["O", 0.2565, 0.2035, 0.9111], ["O", 0.3801, 0.4927, 0.6656], ["O", 0.1515, 0.1893, 0.6668], ["O", 0.5259, 0.8865, 0.9163], ["O", 0.8319, 0.673, 0.62], ["O", 0.6295, 0.8094, 0.6187], ["O", 0.2007, 0.8467, 0.9603], ["Ca", 0.9544, 0.6835, 0.8269], ["O", 0.6161, 0.8836, 0.8594], ["O", 0.13, 0.4138, 0.8052], ["O", 0.2988, 0.4558, 0.9128], ["O", 0.6329, 0.8526, 0.7841], ["O", 0.9845, 0.5137, 0.9639], ["Ca", 0.4634, 0.3141, 0.8133], ["O", 0.7058, 0.8525, 0.962], ["Ca", 0.1054, 0.247, 0.8862], ["Ca", 0.705, 0.5378, 0.7447], ["Ta", 0.8185, 0.4712, 0.9415], ["O", 0.6839, 0.3178, 0.9613], ["O", 0.334, 0.3068, 0.7773], ["O", 0.7414, 0.3743, 0.7219], ["Ca", 0.4115, 0.1735, 0.8826], ["Ta", 0.9785, 0.8371, 0.6394], ["O", 0.8846, 0.8656, 0.9213], ["O", 0.3704, 0.593, 0.8438], ["O", 0.12, 0.8096, 0.6161], ["Ca", 0.9235, 0.2034, 0.8067], ["Ca", 0.1378, 0.5086, 0.9342], ["O", 0.6387, 0.1701, 0.8868], ["O", 0.2497, 0.7004, 0.9076], ["Ta", 0.1739, 0.214, 0.7564], ["Ta", 0.674, 0.8529, 0.7472], ["O", 0.1564, 0.6794, 0.8362], ["Ca", 0.159, 0.9904, 0.9355], ["Ca", 0.1777, 0.6952, 0.6458], ["O", 0.8845, 0.4431, 0.8222], ["O", 0.3883, 0.8211, 0.6674], ["Ca", 0.8224, 0.9024, 0.8787], ["Ta", 0.8471, 0.3323, 0.6401], ["Ca", 0.2098, 0.818, 0.8747], ["Ta", 0.8323, 0.4282, 0.7858], ["Ta", 0.3602, 0.8499, 0.9356], ["Ta", 0.1013, 0.0292, 0.8365], ["Ca", 0.6313, 0.6365, 0.6454], ["Ca", 0.8874, 0.271, 0.7225], ["Ca", 0.8472, 0.3667, 0.8691], ["O", 0.7199, 0.1561, 0.8321], ["Ta", 0.3169, 0.3428, 0.9412], ["O", 0.3227, 0.9718, 0.9112], ["Ca", 0.4336, 0.6782, 0.89], ["O", 0.0218, 0.0355, 0.9649], ["O", 0.4898, 0.4553, 0.6194], ["O", 0.0707, 0.4027, 0.8642], ["O", 0.8207, 0.6285, 0.962], ["O", 0.3102, 0.1786, 0.6183], ["O", 0.2785, 0.1813, 0.8428], ["O", 0.6608, 0.9834, 0.6626], ["O", 0.7048, 0.4951, 0.9132], ["O", 0.9175, 0.293, 0.6722], ["O", 0.9957, 0.4926, 0.6227], ["Ca", 0.582, 0.7382, 0.8239], ["O", 0.8873, 0.0985, 0.909], ["O", 0.0651, 0.9116, 0.8661], ["O", 0.4928, 0.997, 0.9618], ["O", 0.8711, 0.3003, 0.7692], ["O", 0.1023, 0.8504, 0.6681], ["O", 0.3284, 0.6861, 0.96], ["O", 0.411, 0.999, 0.8517], ["O", 0.8429, 0.1839, 0.6194], ["O", 0.737, 0.6762, 0.8394], ["O", 0.5129, 0.7411, 0.727], ["O", 0.5062, 0.0144, 0.6165], ["Ta", 0.8673, 0.9999, 0.9433], ["O", 0.695, 0.3248, 0.6656], ["Ca", 0.5093, 0.2104, 0.634], ["Ta", 0.1801, 0.5234, 0.8358], ["O", 0.9971, 0.9929, 0.6188], ["O", 0.1692, 0.0652, 0.7366], ["O", 0.3493, 0.713, 0.6178], ["O", 0.8953, 0.4002, 0.916], ["O", 0.3199, 0.191, 0.9624], ["Ca", 0.3701, 0.5, 0.7104], ["Ca", 0.6732, 0.6645, 0.9362], ["Ca", 0.6696, 0.1268, 0.9317], ["O", 0.831, 0.1393, 0.9624], ["O", 0.0199, 0.1055, 0.7791], ["O", 0.7409, 0.026, 0.73], ["O", 0.4765, 0.1172, 0.7076], ["O", 0.7911, 0.7754, 0.7457], ["O", 0.1834, 0.3483, 0.6188], ["Ca", 0.2344, 0.0654, 0.6901], ["O", 0.8425, 0.8336, 0.663], ["Ta", 0.2989, 0.3238, 0.6444], ["O", 0.5697, 0.3829, 0.8584], ["Ta", 0.5149, 0.875, 0.6373], ["Ta", 0.5936, 0.042, 0.8578], ["Ta", 0.5811, 0.3045, 0.6979], ["O", 0.7109, 0.3338, 0.6137], ["O", 0.1731, 0.3432, 0.9618], ["O", 0.1544, 0.3341, 0.732], ["O", 0.9181, 0.6156, 0.7738]]}, "structure_after_r2scan": {"lattice_angstrom": [[9.567, 5.524, 0.0], [-9.567, 5.524, 0.0], [0.0, 0.0, 48.371]], "sites_fractional": [["Ga", 0.9994, 0.5002, 0.582], ["Ga", 0.1608, 0.8302, 0.5798], ["Ga", 0.9992, 0.9999, 0.5801], ["Ga", 0.1666, 0.3348, 0.5813], ["Ga", 0.334, 0.6677, 0.5806], ["Ga", 0.3253, 0.1661, 0.5805], ["Ga", 0.4958, 0.4902, 0.5825], ["Ga", 0.6609, 0.8265, 0.5804], ["Ga", 0.4976, 0.9997, 0.5773], ["Ga", 0.6716, 0.3344, 0.5775], ["Ga", 0.8327, 0.6657, 0.581], ["Ga", 0.8314, 0.1657, 0.5802], ["N", 0.1645, 0.6635, 0.5674], ["N", 0.3285, 0.9991, 0.5672], ["N", 0.1617, 0.1673, 0.5666], ["N", 0.3346, 0.5006, 0.5678], ["N", 0.4996, 0.8334, 0.566], ["N", 0.4993, 0.3279, 0.5667], ["N", 0.6629, 0.6606, 0.5681], ["N", 0.8292, 0.997, 0.5682], ["N", 0.667, 0.1642, 0.5656], ["N", 0.838, 0.5041, 0.5668], ["N", 0.9953, 0.8328, 0.5663], ["N", 0.9988, 0.334, 0.5679], ["Ga", 0.1662, 0.6657, 0.5269], ["Ga", 0.3321, 0.0002, 0.5265], ["Ga", 0.166, 0.167, 0.5265], ["Ga", 0.3339, 0.5002, 0.5272], ["Ga", 0.5, 0.8328, 0.5261], ["Ga", 0.4995, 0.3329, 0.5266], ["Ga", 0.6659, 0.6652, 0.5272], ["Ga", 0.8327, 0.9995, 0.527], ["Ga", 0.6672, 0.1663, 0.5257], ["Ga", 0.8352, 0.5017, 0.5264], ["Ga", 0.999, 0.8332, 0.5264], ["Ga", 0.0005, 0.3341, 0.5271], ["N", 0.0, 0.5, 0.5131], ["N", 0.1667, 0.8333, 0.5131], ["N", 0.0, 0.0, 0.5131], ["N", 0.1667, 0.3333, 0.5131], ["N", 0.3333, 0.6667, 0.5131], ["N", 0.3333, 0.1667, 0.5131], ["N", 0.5, 0.5, 0.5131], ["N", 0.6667, 0.8333, 0.5131], ["N", 0.5, 0.0, 0.5131], ["N", 0.6667, 0.3333, 0.5131], ["N", 0.8333, 0.6667, 0.5131], ["N", 0.8333, 0.1667, 0.5131], ["Ga", 0.0, 0.5, 0.4727], ["Ga", 0.1667, 0.8333, 0.4727], ["Ga", 0.0, 0.0, 0.4727], ["Ga", 0.1667, 0.3333, 0.4727], ["Ga", 0.3333, 0.6667, 0.4727], ["Ga", 0.3333, 0.1667, 0.4727], ["Ga", 0.5, 0.5, 0.4727], ["Ga", 0.6667, 0.8333, 0.4727], ["Ga", 0.5, 0.0, 0.4727], ["Ga", 0.6667, 0.3333, 0.4727], ["Ga", 0.8333, 0.6667, 0.4727], ["Ga", 0.8333, 0.1667, 0.4727], ["N", 0.1667, 0.6667, 0.4594], ["N", 0.3333, 1.0, 0.4594], ["N", 0.1667, 0.1667, 0.4594], ["N", 0.3333, 0.5, 0.4594], ["N", 0.5, 0.8333, 0.4594], ["N", 0.5, 0.3333, 0.4594], ["N", 0.6667, 0.6667, 0.4594], ["N", 0.8333, 1.0, 0.4594], ["N", 0.6667, 0.1667, 0.4594], ["N", 0.8333, 0.5, 0.4594], ["N", 0.0, 0.8333, 0.4594], ["N", 1.0, 0.3333, 0.4594], ["Ga", 0.1667, 0.6667, 0.419], ["Ga", 0.3333, 1.0, 0.419], ["Ga", 0.1667, 0.1667, 0.419], ["Ga", 0.3333, 0.5, 0.419], ["Ga", 0.5, 0.8333, 0.419], ["Ga", 0.5, 0.3333, 0.419], ["Ga", 0.6667, 0.6667, 0.419], ["Ga", 0.8333, 1.0, 0.419], ["Ga", 0.6667, 0.1667, 0.419], ["Ga", 0.8333, 0.5, 0.419], ["Ga", 0.0, 0.8333, 0.419], ["Ga", 1.0, 0.3333, 0.419], ["N", 0.0, 0.5, 0.4057], ["N", 0.1667, 0.8333, 0.4057], ["N", 0.0, 0.0, 0.4057], ["N", 0.1667, 0.3333, 0.4057], ["N", 0.3333, 0.6667, 0.4057], ["N", 0.3333, 0.1667, 0.4057], ["N", 0.5, 0.5, 0.4057], ["N", 0.6667, 0.8333, 0.4057], ["N", 0.5, 0.0, 0.4057], ["N", 0.6667, 0.3333, 0.4057], ["N", 0.8333, 0.6667, 0.4057], ["N", 0.8333, 0.1667, 0.4057], ["Ga", 0.0, 0.5, 0.3653], ["Ga", 0.1667, 0.8333, 0.3653], ["Ga", 0.0, 0.0, 0.3653], ["Ga", 0.1667, 0.3333, 0.3653], ["Ga", 0.3333, 0.6667, 0.3653], ["Ga", 0.3333, 0.1667, 0.3653], ["Ga", 0.5, 0.5, 0.3653], ["Ga", 0.6667, 0.8333, 0.3653], ["Ga", 0.5, 0.0, 0.3653], ["Ga", 0.6667, 0.3333, 0.3653], ["Ga", 0.8333, 0.6667, 0.3653], ["Ga", 0.8333, 0.1667, 0.3653], ["N", 0.1667, 0.6667, 0.352], ["N", 0.3333, 1.0, 0.352], ["N", 0.1667, 0.1667, 0.352], ["N", 0.3333, 0.5, 0.352], ["N", 0.5, 0.8333, 0.352], ["N", 0.5, 0.3333, 0.352], ["N", 0.6667, 0.6667, 0.352], ["N", 0.8333, 1.0, 0.352], ["N", 0.6667, 0.1667, 0.352], ["N", 0.8333, 0.5, 0.352], ["N", 0.0, 0.8333, 0.352], ["N", 1.0, 0.3333, 0.352], ["H", 0.3333, 1.0, 0.331], ["H", 0.1667, 0.1667, 0.331], ["H", 0.3333, 0.5, 0.331], ["H", 0.5, 0.8333, 0.331], ["H", 0.6667, 0.6667, 0.331], ["H", 0.6667, 0.1667, 0.331], ["H", 0.8333, 0.5, 0.331], ["H", 0.0, 0.8333, 0.331], ["H", 1.0, 0.3333, 0.331], ["Ga", 0.0017, 0.5049, 0.0016], ["Ga", 0.173, 0.8346, 0.9978], ["Ga", 0.0044, 0.0051, 0.0026], ["Ga", 0.1662, 0.3346, 0.0008], ["Ga", 0.3361, 0.6725, 0.9972], ["Ga", 0.3342, 0.1694, 0.9993], ["Ga", 0.4993, 0.4986, 0.999], ["Ga", 0.6699, 0.8373, 0.9998], ["Ga", 0.5002, 0.0011, 0.9991], ["Ga", 0.6691, 0.3321, 0.001], ["Ga", 0.8366, 0.6652, 0.9998], ["Ga", 0.8347, 0.1661, 0.0003], ["N", 0.1713, 0.6704, 0.0132], ["N", 0.3349, 0.0034, 0.0127], ["N", 0.1705, 0.1717, 0.0143], ["N", 0.3352, 0.5043, 0.012], ["N", 0.5028, 0.8351, 0.0124], ["N", 0.503, 0.3349, 0.0126], ["N", 0.6674, 0.6669, 0.0117], ["N", 0.8349, 0.0001, 0.0143], ["N", 0.6675, 0.1654, 0.0132], ["N", 0.8325, 0.4994, 0.0145], ["N", 0.0042, 0.8343, 0.0119], ["N", 0.0003, 0.3349, 0.0131], ["Ga", 0.1683, 0.668, 0.0533], ["Ga", 0.3335, 0.0004, 0.053], ["Ga", 0.1679, 0.1679, 0.0542], ["Ga", 0.3339, 0.5016, 0.0529], ["Ga", 0.5, 0.8333, 0.053], ["Ga", 0.5002, 0.3335, 0.0533], ["Ga", 0.6666, 0.6666, 0.0529], ["Ga", 0.833, 0.9998, 0.0541], ["Ga", 0.6664, 0.1659, 0.0535], ["Ga", 0.833, 0.4998, 0.0542], ["Ga", 0.0012, 0.8329, 0.0531], ["Ga", 0.9999, 0.3333, 0.0536], ["N", 0.0, 0.5, 0.0669], ["N", 0.1667, 0.8333, 0.0669], ["N", 0.0, 0.0, 0.0669], ["N", 0.1667, 0.3333, 0.0669], ["N", 0.3333, 0.6667, 0.0669], ["N", 0.3333, 0.1667, 0.0669], ["N", 0.5, 0.5, 0.0669], ["N", 0.6667, 0.8333, 0.0669], ["N", 0.5, 0.0, 0.0669], ["N", 0.6667, 0.3333, 0.0669], ["N", 0.8333, 0.6667, 0.0669], ["N", 0.8333, 0.1667, 0.0669], ["Ga", 0.0, 0.5, 0.1074], ["Ga", 0.1667, 0.8333, 0.1074], ["Ga", 0.0, 0.0, 0.1074], ["Ga", 0.1667, 0.3333, 0.1074], ["Ga", 0.3333, 0.6667, 0.1074], ["Ga", 0.3333, 0.1667, 0.1074], ["Ga", 0.5, 0.5, 0.1074], ["Ga", 0.6667, 0.8333, 0.1074], ["Ga", 0.5, 0.0, 0.1074], ["Ga", 0.6667, 0.3333, 0.1074], ["Ga", 0.8333, 0.6667, 0.1074], ["Ga", 0.8333, 0.1667, 0.1074], ["N", 0.1667, 0.6667, 0.1206], ["N", 0.3333, 1.0, 0.1206], ["N", 0.1667, 0.1667, 0.1206], ["N", 0.3333, 0.5, 0.1206], ["N", 0.5, 0.8333, 0.1206], ["N", 0.5, 0.3333, 0.1206], ["N", 0.6667, 0.6667, 0.1206], ["N", 0.8333, 1.0, 0.1206], ["N", 0.6667, 0.1667, 0.1206], ["N", 0.8333, 0.5, 0.1206], ["N", 0.0, 0.8333, 0.1206], ["N", 1.0, 0.3333, 0.1206], ["Ga", 0.1667, 0.6667, 0.1611], ["Ga", 0.3333, 1.0, 0.1611], ["Ga", 0.1667, 0.1667, 0.1611], ["Ga", 0.3333, 0.5, 0.1611], ["Ga", 0.5, 0.8333, 0.1611], ["Ga", 0.5, 0.3333, 0.1611], ["Ga", 0.6667, 0.6667, 0.1611], ["Ga", 0.8333, 1.0, 0.1611], ["Ga", 0.6667, 0.1667, 0.1611], ["Ga", 0.8333, 0.5, 0.1611], ["Ga", 0.0, 0.8333, 0.1611], ["Ga", 1.0, 0.3333, 0.1611], ["N", 0.0, 0.5, 0.1743], ["N", 0.1667, 0.8333, 0.1743], ["N", 0.0, 0.0, 0.1743], ["N", 0.1667, 0.3333, 0.1743], ["N", 0.3333, 0.6667, 0.1743], ["N", 0.3333, 0.1667, 0.1743], ["N", 0.5, 0.5, 0.1743], ["N", 0.6667, 0.8333, 0.1743], ["N", 0.5, 0.0, 0.1743], ["N", 0.6667, 0.3333, 0.1743], ["N", 0.8333, 0.6667, 0.1743], ["N", 0.8333, 0.1667, 0.1743], ["Ga", 0.0, 0.5, 0.2148], ["Ga", 0.1667, 0.8333, 0.2148], ["Ga", 0.0, 0.0, 0.2148], ["Ga", 0.1667, 0.3333, 0.2148], ["Ga", 0.3333, 0.6667, 0.2148], ["Ga", 0.3333, 0.1667, 0.2148], ["Ga", 0.5, 0.5, 0.2148], ["Ga", 0.6667, 0.8333, 0.2148], ["Ga", 0.5, 0.0, 0.2148], ["Ga", 0.6667, 0.3333, 0.2148], ["Ga", 0.8333, 0.6667, 0.2148], ["Ga", 0.8333, 0.1667, 0.2148], ["N", 0.1667, 0.6667, 0.228], ["N", 0.3333, 1.0, 0.228], ["N", 0.1667, 0.1667, 0.228], ["N", 0.3333, 0.5, 0.228], ["N", 0.5, 0.8333, 0.228], ["N", 0.5, 0.3333, 0.228], ["N", 0.6667, 0.6667, 0.228], ["N", 0.8333, 1.0, 0.228], ["N", 0.6667, 0.1667, 0.228], ["N", 0.8333, 0.5, 0.228], ["N", 0.0, 0.8333, 0.228], ["N", 1.0, 0.3333, 0.228], ["H", 0.3333, 1.0, 0.2491], ["H", 0.1667, 0.1667, 0.2491], ["H", 0.3333, 0.5, 0.2491], ["H", 0.5, 0.8333, 0.2491], ["H", 0.6667, 0.6667, 0.2491], ["H", 0.6667, 0.1667, 0.2491], ["H", 0.8333, 0.5, 0.2491], ["H", 0.0, 0.8333, 0.2491], ["H", 1.0, 0.3333, 0.2491], ["O", 0.4191, 0.2519, 0.6703], ["O", 0.0443, 0.881, 0.8024], ["Ca", 0.0139, 0.8293, 0.7586], ["Ca", 0.9033, 0.0723, 0.6544], ["O", 0.8677, 0.5754, 0.8701], ["Ca", 0.5316, 0.9314, 0.7017], ["O", 0.4827, 0.4822, 0.9599], ["O", 0.666, 0.3764, 0.7855], ["O", 0.536, 0.4217, 0.7142], ["O", 0.6314, 0.6647, 0.8924], ["O", 0.9837, 0.0862, 0.8479], ["Ta", 0.6889, 0.5507, 0.8729], ["O", 0.2475, 0.203, 0.9109], ["O", 0.378, 0.4816, 0.6665], ["O", 0.1489, 0.1808, 0.6669], ["O", 0.5249, 0.9184, 0.9099], ["O", 0.8325, 0.6708, 0.62], ["O", 0.6266, 0.8033, 0.6187], ["O", 0.2017, 0.8499, 0.9599], ["Ca", 0.9465, 0.6816, 0.8287], ["O", 0.6174, 0.8675, 0.8616], ["O", 0.1388, 0.4374, 0.8024], ["O", 0.3027, 0.4614, 0.9133], ["O", 0.6271, 0.8287, 0.7824], ["O", 0.9912, 0.5191, 0.9644], ["Ca", 0.4776, 0.2873, 0.8132], ["O", 0.6974, 0.8499, 0.9609], ["Ca", 0.0869, 0.2349, 0.8861], ["Ca", 0.6976, 0.5119, 0.7462], ["Ta", 0.8246, 0.4762, 0.9419], ["O", 0.69, 0.3239, 0.962], ["O", 0.3683, 0.2986, 0.7746], ["O", 0.7323, 0.347, 0.7228], ["Ca", 0.409, 0.1709, 0.8824], ["Ta", 0.978, 0.8343, 0.6393], ["O", 0.8922, 0.8714, 0.9209], ["O", 0.3635, 0.5945, 0.8448], ["O", 0.1218, 0.8106, 0.6164], ["Ca", 0.9372, 0.2177, 0.8159], ["Ca", 0.1428, 0.514, 0.9343], ["O", 0.6271, 0.1868, 0.8916], ["O", 0.2534, 0.7067, 0.9076], ["Ta", 0.1888, 0.2057, 0.7616], ["Ta", 0.6746, 0.8315, 0.7462], ["O", 0.1526, 0.6831, 0.8368], ["Ca", 0.149, 0.9911, 0.9359], ["Ca", 0.1758, 0.6914, 0.6461], ["O", 0.897, 0.4376, 0.8222], ["O", 0.3852, 0.8109, 0.6675], ["Ca", 0.8293, 0.8893, 0.8762], ["Ta", 0.8458, 0.3271, 0.6401], ["Ca", 0.2078, 0.8243, 0.8736], ["Ta", 0.8504, 0.4174, 0.7853], ["Ta", 0.3553, 0.858, 0.9349], ["Ta", 0.0953, 0.0237, 0.8293], ["Ca", 0.6312, 0.6312, 0.646], ["Ca", 0.8778, 0.2489, 0.7238], ["Ca", 0.8394, 0.3565, 0.8705], ["O", 0.7385, 0.1462, 0.8453], ["Ta", 0.3148, 0.3436, 0.9408], ["O", 0.3068, 0.9705, 0.9113], ["Ca", 0.4359, 0.6801, 0.8895], ["O", 0.0147, 0.0367, 0.9647], ["O", 0.4881, 0.4536, 0.6196], ["O", 0.0618, 0.3852, 0.8602], ["O", 0.8282, 0.6344, 0.9621], ["O", 0.3115, 0.1764, 0.6181], ["O", 0.2816, 0.1438, 0.8377], ["O", 0.6565, 0.9765, 0.6628], ["O", 0.7063, 0.4933, 0.914], ["O", 0.915, 0.286, 0.6721], ["O", 0.9935, 0.4884, 0.6227], ["Ca", 0.5749, 0.7355, 0.8244], ["O", 0.8668, 0.092, 0.9087], ["O", 0.0489, 0.8887, 0.8578], ["O", 0.4945, 0.996, 0.9612], ["O", 0.8723, 0.2737, 0.7713], ["O", 0.0985, 0.8444, 0.6687], ["O", 0.3345, 0.6959, 0.9593], ["O", 0.4254, 0.9908, 0.8557], ["O", 0.8411, 0.1795, 0.6193], ["O", 0.73, 0.6733, 0.8413], ["O", 0.5136, 0.722, 0.7257], ["O", 0.5052, 0.0084, 0.6164], ["Ta", 0.8589, 0.9975, 0.9425], ["O", 0.6915, 0.3153, 0.6659], ["Ca", 0.5064, 0.2007, 0.6343], ["Ta", 0.1763, 0.528, 0.8351], ["O", 0.9956, 0.9895, 0.6187], ["O", 0.1592, 0.0495, 0.7406], ["O", 0.346, 0.709, 0.6175], ["O", 0.9051, 0.407, 0.9167], ["O", 0.318, 0.1903, 0.9621], ["Ca", 0.3689, 0.4831, 0.7115], ["Ca", 0.6736, 0.6602, 0.9369], ["Ca", 0.6735, 0.1412, 0.9336], ["O", 0.8316, 0.1395, 0.9629], ["O", 0.0739, 0.1358, 0.7939], ["O", 0.7399, 0.0063, 0.7294], ["O", 0.4664, 0.0984, 0.7072], ["O", 0.7919, 0.7535, 0.745], ["O", 0.1815, 0.3421, 0.619], ["Ca", 0.2293, 0.058, 0.6914], ["O", 0.8411, 0.8313, 0.6627], ["Ta", 0.2965, 0.3162, 0.6445], ["O", 0.556, 0.3785, 0.858], ["Ta", 0.5117, 0.8679, 0.6373], ["Ta", 0.5948, 0.0269, 0.8695], ["Ta", 0.5758, 0.2871, 0.698], ["O", 0.7083, 0.3294, 0.6142], ["O", 0.1726, 0.3455, 0.9617], ["O", 0.1638, 0.3183, 0.7366], ["O", 0.9294, 0.5932, 0.7681]]}, "definitions": "The barrier for holes is the channel's valence edge less the insulator's, and that for electrons is the insulator's conduction edge less the channel's. By our own rule, the glass's valence edge passes over one filled level for every 20 anions, which in oxides usually puts it 0.2 to 0.7 eV under the highest, and with nitrogen can put it further. Its conduction edge passes over up to as many empty levels that are spread over fewer than ten atoms.", "run_times": ["r²SCAN and HSE06 on the channel's crystal (4 atoms): 11 s on 16 vCPUs (Intel Xeon).", "melt, quench and vibrations of the glass with PET-MAD, 6 runs (104 atoms): 1,670 to 2,508 s each on 4 vCPUs (AMD EPYC).", "r²SCAN relaxation of the glass in the DFT code, 6 runs (104 atoms): 257 to 1,081 s each on 16 vCPUs (AMD EPYC, Intel Xeon).", "levels of the glass in the DFT code, once with HSE06 and twice with dielectric-dependent PBE0, 6 runs (104 atoms): 251 to 654 s each on 16 vCPUs (AMD EPYC, Intel Xeon).", "melt and quench of the insulator on the channel with PET-MAD, 10 runs (281 atoms): 1,226 to 1,910 s each on 16 vCPUs (AMD EPYC, Intel Xeon).", "r²SCAN relaxation of the stack in the DFT code, 10 runs (371 atoms): 450 to 1,004 s each on 16 vCPUs (AMD EPYC, Intel Xeon)."]}